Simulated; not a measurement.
{"material": "amorphous Ta₆₁Hf₂₆Y₁₃ oxide", "family": "amorphous high-κ oxides", "design": {"base": "Ta", "second": "Hf", "second_percent": 26, "third": "Y", "third_percent": 13, "fourth": null, "fourth_percent": 0, "nitrogen": 0}, "nominal_atomic_percent": {"Hf": 8.02, "O": 69.14, "Ta": 18.83, "Y": 4.01}, "method": "One cell of this glass, which learned potentials quenched from the melt and DFT then relaxed. One cell's values scatter about the glass's. Springs kept the hot anions from pairing. So fast a quench leaves more disorder than a real glass has, and the composition may really crystallise or unmix. VASP then calculated the cells in r²SCAN+rVV10 at one k-point, without spin. A cell counts as relaxed if no force is over 0.15 eV/Å. A learned potential proposes how the ions follow a strain or a field, and directions in which it slides are pinned. That can leave one cell's modulus a fifth too high. The moduli are Voigt's averages, an upper bound. Neighbours are counted within 1.32 times the cation's usual distance to its three nearest anions, and their means are over the cations. The mean bond length averages each kind of bond's median. The formation energy is from the elements' crystals and molecules, whose runs had their own cutoff and k-meshes, with no correction. The electrons' responses are plain r²SCAN's. The spectrum is of independent electrons on a finer mesh, with the empty bands raised by HSE06's shift. Tauc's line is fitted where α is 30,000 to 200,000 per cm, and no gap is given where it ends well below the cells' lowest transitions. The index is at 633 nm, from ε∞ in a finite field, with that spectrum's dispersion.", "check_against_measurements": {"summary": "Against measurements on dense films and bulk glasses of oxides and oxynitrides, this method's mean error, and its root-mean-square error in a change, were: density 1% low and 5% (45 cases); Young's modulus 18% low and 21% (29 cases); index 1% high and 3% (34 cases); dielectric constant κ 3% low and 37% (76 cases); Tauc gap 13% low and 23% (31 cases, and 1 with no value). Over amorphous materials of all sorts, they were 1% high and 2% for 50 bond lengths, and 1% high and 13% for 53 coordination numbers. No formation energy or thermal conductivity was compared.", "properties": {"density": {"bar": "met", "least_change_taken_as_resolved": "12%"}, "Young's modulus": {"bar": "missed, with an error in a change of 21% (23% among films), against a bar of 11% and 64% for predicting no change", "least_change_taken_as_resolved": "26%"}, "refractive index": {"bar": "missed, with an error in a change of 4.1% among films, against a bar of 3.5% and 19% for predicting no change", "least_change_taken_as_resolved": "7%"}, "dielectric constant κ": {"bar": "missed, with an error in a change of 37% (45% among films), against a bar of 15% and 90% for predicting no change", "least_change_taken_as_resolved": "57%"}, "Tauc gap": {"bar": "missed, with an error in a change of 23%, against a bar of 9% and 39% for predicting no change", "least_change_taken_as_resolved": "26%"}, "mean bond length": {"bar": "missed, with an error in a change of 2.7% among films, against a bar of 2% and 22% for predicting no change", "least_change_taken_as_resolved": "4%"}, "mean coordination number": {"bar": "missed, with an error in a change of 13% (15% among films), against a bar of 10% and 69% for predicting no change", "least_change_taken_as_resolved": "17%"}}}, "atoms_in_the_cell": {"Hf": 8, "O": 67, "Ta": 18, "Y": 4}, "density_g_per_cm3": 8.165, "youngs_modulus_gpa": 117.308, "mean_coordination": 6.233, "mean_bond_length_angstrom": 2.071, "formation_energy_ev_per_atom": -3.311, "bulk_modulus_gpa": 85.117, "shear_modulus_gpa": 46.173, "failures": [], "structure_from_the_learned_potential": {"cubic_cell_side_angstrom": 10.767, "positions_angstrom": {"Hf": [[3.53, 6.281, 9.214], [0.195, 5.115, 0.795], [0.422, 0.221, 6.521], [10.72, 2.012, 0.166], [0.748, 4.731, 8.208], [6.118, 8.962, 8.18], [3.804, 0.507, 6.258], [3.57, 8.631, 3.879]], "O": [[9.306, 10.375, 7.182], [1.477, 6.13, 9.916], [8.658, 8.239, 4.448], [6.131, 7.609, 1.527], [1.717, 3.541, 6.796], [4.966, 10.224, 7.34], [4.699, 4.821, 7.934], [10.676, 3.875, 9.737], [4.304, 9.573, 2.18], [10.207, 6.923, 0.053], [1.58, 5.969, 1.956], [0.156, 10.025, 4.897], [7.195, 0.035, 5.536], [2.526, 7.052, 4.629], [7.044, 2.795, 1.281], [7.442, 5.462, 0.84], [4.07, 6.706, 2.804], [1.986, 1.256, 5.344], [8.879, 1.473, 10.183], [10.632, 6.596, 7.999], [0.261, 7.434, 5.52], [2.408, 7.961, 8.491], [3.823, 1.697, 2.059], [0.739, 5.319, 4.186], [5.225, 5.491, 10.359], [3.854, 4.503, 1.622], [9.66, 3.471, 1.303], [6.568, 1.772, 3.598], [7.227, 8.438, 6.657], [4.18, 0.287, 4.232], [6.357, 4.929, 2.981], [2.444, 5.903, 7.223], [3.923, 4.905, 5.009], [8.895, 5.921, 4.947], [0.196, 0.73, 9.0], [5.082, 7.271, 8.326], [4.337, 2.398, 6.488], [7.472, 2.699, 6.172], [2.416, 3.374, 3.706], [9.44, 8.895, 9.514], [5.908, 0.259, 0.798], [9.55, 5.777, 2.33], [5.305, 8.319, 4.73], [3.814, 7.558, 0.097], [2.73, 4.184, 9.481], [7.747, 6.775, 9.025], [4.6, 2.374, 10.173], [7.219, 3.808, 9.108], [1.252, 9.309, 10.399], [2.092, 1.468, 10.57], [2.843, 9.202, 5.807], [7.244, 0.035, 8.783], [1.386, 3.404, 1.028], [2.323, 0.342, 7.689], [1.984, 10.23, 3.04], [10.512, 8.401, 2.72], [6.498, 8.848, 10.193], [6.68, 9.928, 3.081], [9.934, 4.238, 6.839], [10.567, 0.242, 1.164], [0.56, 8.983, 7.474], [0.627, 1.606, 3.154], [7.062, 5.416, 6.837], [3.918, 10.101, 9.968], [8.693, 3.478, 4.045], [9.047, 0.415, 3.47], [9.935, 1.655, 5.723]], "Ta": [[2.196, 10.682, 9.533], [0.523, 7.797, 9.459], [3.227, 3.205, 0.253], [8.131, 1.492, 4.773], [10.709, 10.324, 2.949], [5.437, 5.816, 1.601], [2.654, 5.374, 3.395], [5.493, 0.614, 2.568], [7.979, 4.083, 2.111], [6.485, 5.407, 8.728], [8.304, 4.382, 5.955], [1.875, 7.724, 6.535], [3.586, 4.108, 6.6], [2.472, 1.358, 3.429], [7.02, 9.087, 4.732], [10.158, 6.808, 3.818], [4.92, 8.979, 0.491], [9.113, 10.694, 9.014]], "Y": [[9.321, 7.991, 6.818], [8.097, 7.509, 0.263], [6.677, 1.865, 10.055], [0.439, 3.231, 4.851]]}}, "structure_relaxed_by_dft": {"cubic_cell_side_angstrom": 10.753, "positions_angstrom": {"Hf": [[3.532, 6.275, 9.209], [0.182, 5.107, 0.797], [0.434, 0.209, 6.518], [10.701, 2.011, 0.163], [0.757, 4.724, 8.205], [6.123, 8.955, 8.171], [3.802, 0.51, 6.234], [3.525, 8.637, 3.839]], "O": [[9.294, 10.342, 7.163], [1.48, 6.122, 9.904], [8.631, 8.204, 4.382], [6.13, 7.607, 1.542], [1.72, 3.532, 6.791], [4.946, 10.183, 7.311], [4.701, 4.826, 7.941], [10.657, 3.872, 9.733], [4.319, 9.587, 2.182], [10.189, 6.899, 0.053], [1.553, 5.981, 1.96], [0.162, 10.006, 4.886], [7.172, 0.021, 5.541], [2.528, 7.037, 4.637], [7.009, 2.767, 1.287], [7.429, 5.432, 0.829], [4.037, 6.716, 2.79], [1.982, 1.258, 5.332], [8.87, 1.49, 10.138], [10.629, 6.591, 7.988], [0.268, 7.442, 5.498], [2.412, 7.956, 8.475], [3.821, 1.719, 2.029], [0.739, 5.301, 4.196], [5.217, 5.478, 10.359], [3.83, 4.51, 1.63], [9.64, 3.455, 1.309], [6.56, 1.792, 3.62], [7.217, 8.417, 6.631], [4.177, 0.333, 4.202], [6.347, 4.938, 2.988], [2.452, 5.892, 7.215], [3.916, 4.881, 4.992], [8.915, 5.928, 5.001], [0.207, 0.712, 8.985], [5.086, 7.263, 8.335], [4.339, 2.394, 6.509], [7.478, 2.677, 6.212], [2.407, 3.37, 3.686], [9.434, 8.88, 9.51], [5.909, 0.248, 0.778], [9.509, 5.758, 2.335], [5.26, 8.337, 4.695], [3.817, 7.546, 0.108], [2.717, 4.169, 9.448], [7.747, 6.782, 9.003], [4.587, 2.364, 10.141], [7.227, 3.803, 9.093], [1.256, 9.296, 10.39], [2.092, 1.465, 10.562], [2.83, 9.215, 5.776], [7.227, 0.022, 8.764], [1.382, 3.4, 1.027], [2.332, 0.343, 7.668], [1.983, 10.213, 3.025], [10.512, 8.383, 2.706], [6.512, 8.826, 10.185], [6.674, 9.949, 3.084], [9.93, 4.219, 6.85], [10.52, 0.24, 1.151], [0.567, 8.969, 7.468], [0.624, 1.595, 3.141], [7.027, 5.416, 6.822], [3.926, 10.073, 9.936], [8.67, 3.477, 4.064], [9.039, 0.419, 3.48], [9.93, 1.637, 5.731]], "Ta": [[2.203, 10.664, 9.511], [0.527, 7.787, 9.45], [3.219, 3.195, 0.259], [8.111, 1.482, 4.794], [10.69, 10.312, 2.944], [5.414, 5.822, 1.608], [2.631, 5.37, 3.401], [5.5, 0.644, 2.552], [7.957, 4.068, 2.114], [6.483, 5.406, 8.721], [8.292, 4.372, 5.968], [1.885, 7.72, 6.515], [3.583, 4.108, 6.602], [2.478, 1.372, 3.414], [6.993, 9.057, 4.72], [10.147, 6.801, 3.807], [4.938, 8.976, 0.496], [9.103, 10.676, 8.994]], "Y": [[9.307, 7.953, 6.795], [8.095, 7.489, 0.279], [6.666, 1.863, 10.024], [0.438, 3.211, 4.864]]}}, "run_times": ["melt and quench on the learned potential PET-MAD-S 1.6 (with VASP's single points, to correct its pressure), 6 runs (97 to 104 atoms): 7,367 to 9,428 s each on 4 vCPUs (AMD EPYC).", "r²SCAN+rVV10 relaxation in VASP, 6 runs (97 to 104 atoms): 425 to 2,237 s each on 16 vCPUs (AMD EPYC, Intel Xeon).", "r²SCAN response to a field in VASP, 4 runs (97 to 104 atoms): 1,638 to 2,885 s each on 16 vCPUs (AMD EPYC, Intel Xeon).", "r²SCAN+rVV10 force constants in VASP, 4 runs (97 to 104 atoms): 706 to 813 s each on 16 vCPUs (AMD EPYC, Intel Xeon).", "r²SCAN+rVV10 elastic constants in VASP, 6 runs (97 to 104 atoms): 984 to 1,618 s each on 16 vCPUs (AMD EPYC, Intel Xeon).", "HSE06 levels in VASP, 4 runs (97 to 104 atoms): 262 to 575 s each on 16 vCPUs (AMD EPYC, Intel Xeon).", "r²SCAN optical spectrum in VASP, 4 runs (97 to 104 atoms): 498 to 1,029 s each on 16 vCPUs (AMD EPYC, Intel Xeon)."]}